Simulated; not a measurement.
{"formula": "NiSn2F6", "space_group": "C2/c", "property": "dielectric response", "method": {"name": "r²SCAN+U (U = 2.4 eV on Ni) finite displacements for the vibrations and the Born charges, by forces and Berry phases, and HSE06 perturbation theory for the electronic permittivity, at 0 K, in its magnetic order", "program": "dft", "known_error": "In our tests of this method on magnetic insulators in which HSE06 gave a value, most of them with a U, the electronic permittivity was typically 5% from the measured one (12 crystals, whose mean errors reached 10%), and the static one typically 7% (15, many measured at room temperature, whose mean errors reached 21%)."}, "notes": ["Perturbation theory here doesn't take r²SCAN with spin, so the electronic permittivity is HSE06's, on the same structure.", "The indices and the reflectance, at normal incidence, hold well below the gap and above the vibrations, and the polarisability is by Clausius and Mossotti's relation. A single permittivity is a mean over directions, and the single index and the reflectance follow from the mean electronic permittivity. The principal indices are listed lowest first, and the birefringence is their spread.", "Tensors have x along a and y in the plane of a and b, and a Born tensor is that of the atom at its site's listed position, with a row for each direction of the field. An element's sites are numbered in the structure's order.", "The listed frequencies are harmonic, at Γ and transverse, with each degenerate set given once. Stability away from Γ wasn't calculated.", "The values leave out spin–orbit coupling.", "The remaining notes are on the crystal's structure and ground state.", "In our tests on five chlorides and bromides, the gap in r²SCAN with a U was up to 1.5 eV too narrow. We have tested no fluoride, whose gap may be several eV too narrow.", "r²SCAN+U can choose the wrong magnetic order, or give one to a crystal that really has none."], "structure": {"cell": {"a": 9.562, "b": 11.498, "c": 5.409, "beta": 105.03}, "sites": [["Ni", "4e", 0, 0.0676, 0.25], ["Sn", "8f", 0.157, 0.3727, 0.1206], ["F", "8f", 0.0957, 0.389, 0.4669], ["F", "8f", 0.118, 0.0561, 0.6174], ["F", "8f", 0.1282, 0.1933, 0.175]], "relaxed_in": "r²SCAN+U (U = 2.4 eV on Ni)", "starting_structure": "a calculated one from the Alexandria database"}, "values": {"static_permittivity": 11.6, "electronic_permittivity": 2.96, "ionic_permittivity": 8.61, "refractive_index": 1.72, "principal_refractive_indices": [1.692, 1.731, 1.743], "birefringence": 0.051, "reflectance_below_the_gap": 0.07, "electronic_polarisability_Å3_per_formula_unit": 13.6, "static_permittivity_tensor": [[19.1, 0, -0.01], [0, 8.2, 0], [-0.01, 0, 7.37]], "electronic_permittivity_tensor": [[2.99, 0, -0.01], [0, 3.04, 0], [-0.01, 0, 2.86]], "born_charges_e": [{"site": "Ni", "mean": 2.38, "tensor": [[2.39, 0, 0.09], [0, 2.46, 0], [-0.07, 0, 2.3]]}, {"site": "Sn", "mean": 2.87, "tensor": [[3.27, 0.11, -0.29], [0.03, 2.86, 0.17], [-0.23, 0.07, 2.48]]}, {"site": "F1", "mean": -1.43, "tensor": [[-1.89, -0.13, 0.52], [-0.11, -0.9, -0.37], [0.45, -0.24, -1.5]]}, {"site": "F2", "mean": -1.34, "tensor": [[-1.55, -0.51, -0.58], [-0.41, -0.96, 0.02], [-0.53, -0.16, -1.52]]}, {"site": "F3", "mean": -1.29, "tensor": [[-1.03, -0.21, 0.3], [-0.44, -2.24, 0.26], [0.34, 0.23, -0.61]]}], "infrared_active_frequencies_cm-1": [54, 79, 91, 93, 114, 123, 124, 130, 144, 166, 179, 199, 223, 231, 236, 260, 304, 313, 334, 348, 354, 377, 437, 455], "permittivity_that_each_adds": [1.13, 0.0, 0.43, 0.18, 1.0, 0.0, 2.27, 0.0, 0.08, 0.07, 0.89, 0.72, 0.02, 0.15, 0.04, 0.05, 0.14, 0.48, 0.05, 0.12, 0.35, 0.09, 0.14, 0.18], "other_optical_frequencies_cm-1": [47, 53, 66, 70, 79, 94, 95, 107, 140, 151, 152, 172, 180, 186, 228, 240, 249, 253, 272, 294, 295, 341, 350, 361, 377, 427, 482], "highest_polar_longitudinal_frequency_cm-1": 521}, "ground_state": {"method": "r²SCAN+U", "program": "dft", "energy_above_hull_meV_per_atom": 81, "magnetic_order": "antiferromagnetic"}, "notes_on_the_results": {"notes": ["Of the 8.61 that the ions add to the mean permittivity, 2.27 comes from the vibration at 124 cm⁻¹ (kinetic energy 72% F, 14% Ni and 14% Sn), 1.13 from that at 54 cm⁻¹ (52% Sn, 34% F and 15% Ni) and 1.00 from that at 114 cm⁻¹ (53% F, 36% Sn and 11% Ni). The polar vibrations' mean frequency, weighted by what each adds and taken over inverse squares, is 107 cm⁻¹.", "The lowest optical vibration's kinetic energy is 69% Sn and 25% F, and the highest one's 95% F.", "The structure's symmetry forbids piezoelectricity.", "For comparison, the crystal was relaxed again and calculated wholly in PBEsol, with a U of 6.2 eV on Ni. Its volume there is 2.1% smaller. Its gap on the k-mesh is then 3.17 eV. That gives a mean electronic permittivity of 3.35 and a static one of 14.6, with the lowest vibration at 39 cm⁻¹. That relaxation, and any run in PBEsol with phonons or Berry phases, count in this record's times, but not in its values."]}, "run_times": {"this_property": ["r²SCAN+U finite-difference Γ-point phonons with their ground state (18 atoms, 36 k-points, spin-polarised): 11 min on 16 vCPUs (Intel Xeon).", "r²SCAN+U single point with Berry-phase polarisation (18 atoms, 45 k-points, spin-polarised): 49 s on 4 vCPUs (Intel Xeon).", "r²SCAN+U single point with Berry-phase polarisation, 27 runs (18 atoms, 45 k-points, spin-polarised): 9 to 33 s each on 16 vCPUs, summing to 8.5 min.", "HSE06 single point (18 atoms, 12 k-points, spin-polarised): 73 s on 16 vCPUs (Intel Xeon).", "HSE06 DFPT permittivity and Born charges with their ground state (18 atoms, 12 k-points, further k-points of its own for the field's response, spin-polarised): 7.8 min on 16 vCPUs (Intel Xeon).", "PBEsol+U single point (18 atoms, 36 k-points, spin-polarised): 30 s on 4 vCPUs (AMD EPYC).", "PBEsol+U relaxation, 3 runs (18 atoms, spin-polarised): from 16 s (36 k-points, 4 steps) to 30 s (144 k-points, 2 steps) on 16 vCPUs (AMD EPYC), summing to 65 s.", "PBEsol+U single point with band energies, 3 runs (18 atoms, 144 k-points, spin-polarised): from 24 s (bands at 36 k-points) to 38 s (bands at 92 k-points) on 16 vCPUs (AMD EPYC), summing to 88 s.", "PBEsol+U DFPT Γ-point phonons, permittivity and Born charges with their ground state (18 atoms, 36 k-points, further k-points of its own for the field's response, spin-polarised): 2.7 min on 16 vCPUs (Intel Xeon).", "Together these used 9.0 vCPU-hours."]}}